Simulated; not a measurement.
{"formula": "Sc2AsS", "space_group": "P6_3/mmc", "property": "electric field gradients and quadrupole couplings", "method": {"name": "r²SCAN", "program": "dft", "known_error": "In our tests on 74 crystals, 83 quadrupole couplings of various elements lay typically 10% from the measured ones, and within 25% four times in five, though small ones can be far off."}, "notes": ["The gradients are for atoms at rest. Vzz is the tensor's principal value of largest size. A coupling is the size of eQVzz/h, for the isotope's tabulated quadrupole moment Q (Stone, IAEA, INDC(NDS)-0833, 2021)."], "caution": "Some of these results are doubtful; see the notes after them.", "structure": {"cell": {"a": 3.759, "c": 12.689}, "sites": [["Sc", "4f", "1/3", "2/3", 0.6207], ["As", "2a", 0, 0, 0], ["S", "2c", "1/3", "2/3", 0.25]], "relaxed_in": "r²SCAN", "starting_structure": "a guess, made by putting other elements into a known structure and scaling its cell"}, "values": {"sites": {"Sc": {"Vzz_1e21_V_per_m2": -0.65, "asymmetry": 0.0, "isotope": "45Sc", "quadrupole_coupling_size_MHz": 3.47, "highest_NQR_line_MHz": 0.743}, "As": {"Vzz_1e21_V_per_m2": 1.7, "asymmetry": 0.0, "Vzz_axis": "along c", "isotope": "75As", "quadrupole_coupling_size_MHz": 12.8, "highest_NQR_line_MHz": 6.39}, "S": {"Vzz_1e21_V_per_m2": -0.05, "asymmetry": 0.0, "isotope": "33S", "quadrupole_coupling_size_MHz": 0.085, "highest_NQR_line_MHz": 0.043}}}, "ground_state": {"method": "r²SCAN", "program": "dft", "energy_above_hull_meV_per_atom": 35, "magnetic_order": "none"}, "notes_on_the_results": {"notes": ["By Löwdin's projections, As's p orbital along the axis of Vzz holds 1.40 electrons, and the two across it 1.38 each on average. These counts move charge from anions to cations, so they compare only between sites with like neighbours, and to about 0.03 electron. In our tests an imbalance of under 0.2 electron followed the gradient poorly.", "At Sc and S, a coarser mesh of k-points may change the gradient by up to a quarter, or by 0.04 × 10²¹ V/m² where it is small.", "The remaining notes are on the crystal's structure and ground state.", "Another structure of this formula, one built by analogy with a form of Y₂AsS, in space group R-3m, lies 28 meV per atom below the crystal."]}, "run_times": {"this_property": ["r²SCAN single point with electric field gradients (8 atoms, 3,388 k-points): 11 s on 16 vCPUs (AMD EPYC).", "r²SCAN single point with electric field gradients (8 atoms, 1,445 k-points): 16 s on 4 vCPUs (AMD EPYC).", "r²SCAN single point (8 atoms, 676 k-points): 15 s on 4 vCPUs (AMD EPYC).", "Together these used 5.0 vCPU-minutes."]}}